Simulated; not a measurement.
{"formula": "La3Rh2(CN)2N", "space_group": "I4/mmm", "property": "optical response and colour of a metal", "method": {"name": "r²SCAN", "program": "dft", "known_error": "In our tests on 21 metals, its reflectance near 633 nm missed the measured one by 4 percentage points in the median, but by 19 to 28 in copper, TiN and AuAl₂, and in an earlier test by 38 in VN."}, "notes": ["The spectrum is that of independent particles, without local fields or spin–orbit coupling. The free electrons' damping isn't calculated, but taken as 0.1 eV. The transitions between bands are smeared by 0.1 eV, and their lifetimes, which would smooth peaks and dips, are left out.", "A reflectance is a flat surface's at normal incidence, and the colour is that of its mirror reflection in daylight. They and ε are means over polarisations. The film is free-standing and has that mean ε, and the sunlight is AM1.5G. The sphere is far smaller than the wavelength, and a value for a range is a mean over photon energy. The dip is the lowest clear local minimum from 390 to 750 nm, and its place is only rough.", "r²SCAN misplaces the f levels of La, so the transitions from or to them are unreliable.", "The lowest plasmon is taken as the first energy at which ε₁ rises through zero with an ε₂ under 2, or under 5 if that zero is sharp. The strongest peak of energy loss can lie far higher. Over 8 eV ε₁ often grazes zero, so the plasmon can be many eV wide, and another zero could have counted. Its energy hasn't been tested against measurement."], "values": {"unscreened_plasma_energy_of_free_electrons_eV": 3.73, "least_unscreened_plasma_energy_over_polarisations_eV": 2.91, "polarisation_of_plasmon_and_onset": "across c", "lowest_plasmon_eV": 13.39, "interband_onset_eV": 0.34, "reflectance_percent": {"450 nm": 36, "550 nm": 33, "633 nm": 30, "650 nm": 29}, "permittivity_at_633_nm": {"ε1": 7.8, "ε2": 5.8}, "dip_in_reflectance": {"wavelength_nm": 730, "reflectance_percent": 26}, "interband_ε2": {"0.5 eV": 7.7, "0.75 eV": 9.2, "1 eV": 14, "1.25 eV": 9.0, "1.5 eV": 6.8, "2 eV": 5.8, "3 eV": 11, "5 eV": 7.4}, "colour_CIELAB": {"L*": 64, "a*": -2, "b*": -5, "C*": 5}, "sunlight_absorbed_by_an_opaque_piece_percent": 61, "daylight_through_a_10_nm_film_percent": 46, "width_of_hyperbolic_range_eV": 0.0, "absorption_of_a_small_sphere_in_water_um2_per_um3": {"400 to 700 nm": 11, "700 to 1350 nm": 11}, "mean_interband_ε2_from_800_to_2500_nm": 9.9}, "structure": {"cell": {"a": 3.787, "c": 20.308}, "sites": [["La", "2a", 0, 0, 0], ["La", "4e", 0, 0, 0.3726], ["Rh", "4d", 0, 0.5, 0.25], ["C", "4e", 0, 0, 0.1919], ["N", "2b", 0, 0, 0.5], ["N", "4e", 0, 0, 0.1248]], "relaxed_in": "r²SCAN", "starting_structure": "a calculated one from the Open Quantum Materials Database"}, "ground_state": {"method": "r²SCAN", "program": "dft", "energy_above_hull_meV_per_atom": 27, "magnetic_order": "none"}, "notes_on_the_results": {"notes": ["The free electrons' plasma energy is 3.73 eV (4.1 across c and 2.9 along c). The plasmon is given for light polarised across c, where the crystal conducts best. That polarisation's ε₁ first rises through zero at 1.22 eV, but with an ε₂ of 9.4 that is too damped to count as a plasmon. The lowest zero that is sharp, or has little loss, is the plasmon at 13.39 eV.", "Up to 8 eV, the mean ε₂ of the transitions between bands has local peaks of 14 at 1.0 eV and 11 at 3.0 eV. For light polarised across c, the ε₂ of the transitions between bands first reaches 1 at 0.34 eV. A clear window, in which it stays under 1 just above the plasmon, is looked for only where the plasmon lies under 5 eV.", "At 633 nm, depending on the polarisation, it reflects 27% across c and 35% along c, a contrast of 7 points by the unrounded values.", "Between 0.5 and 5 eV, a small sphere of it in water absorbs with its most prominent peak at 1.52 eV, where its cross-section for each volume is 15 μm² per μm³ and ε is 0.22 + 7.7i for the polarisation that absorbs most. By 5 eV that cross-section has risen further, to 45. The sphere's plasmon needs ε₁ near −3.5 and a small ε₂.", "From 6.93 eV to 7.70 eV, ε₁ is negative for one polarisation and positive for another, and that is the widest of several such stretches. But to count as hyperbolic it has to be larger in size than ε₂ in both, and no such range is 0.05 eV wide. Within that stretch it comes nearest at 7.40 eV, where ε is 1.5 + 6.3i across c and −0.53 + 6.5i along c."]}, "run_times": {"this_property": ["r²SCAN single point with independent-particle optics (10 atoms, 512 k-points, 138 bands, k·p interpolation between the k-points): 1.8 min on 4 vCPUs (Intel Xeon)."]}}